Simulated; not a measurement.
{"material": "amorphous As₂₀Te₅₃S₂₇", "nominal_atomic_percent": {"As": 20.0, "S": 27.0, "Te": 53.0}, "how_its_cells_were_made": "A learned potential (a NEP) cooled 6 melts of about 100 atoms (starting temperature 1200 K) at 0.7 K/ps, under 0.3 GPa, and another, PET-MAD, annealed them. VASP, in r²SCAN+rVV10 without spin, then relaxed each glass's atoms and volume at 0 K. The melts were cooled under a load, which was chosen to bring six trial glasses near their measured densities. So fast a quench leaves more disorder than a real glass has, and the composition may really crystallise or unmix.", "cell": "Number 1 of 6. One cell's values scatter about the glass's.", "atoms_in_the_cell": {"As": 20, "S": 27, "Te": 53}, "structure": {"method": "A learned potential's quench, last relaxed in r²SCAN+rVV10 by our DFT code.", "cubic_cell_side_angstrom": 14.641, "positions_angstrom": {"As": [[3.83, 10.48, 12.27], [7.89, 11.66, 1.96], [2.61, 8.73, 1.42], [13.68, 8.27, 0.45], [12.41, 2.39, 12.96], [10.6, 5.37, 8.0], [2.81, 8.38, 4.63], [11.16, 12.98, 1.97], [4.53, 9.29, 9.01], [3.5, 6.21, 7.26], [12.48, 1.02, 9.42], [12.56, 7.47, 9.81], [0.7, 13.67, 10.67], [5.74, 11.97, 4.44], [4.26, 12.73, 14.52], [11.53, 0.11, 4.82], [8.4, 2.44, 1.26], [3.76, 11.73, 7.03], [11.6, 7.14, 12.21], [7.55, 8.35, 8.52]], "S": [[13.51, 0.1, 5.9], [10.88, 12.54, 4.94], [12.2, 0.23, 2.61], [5.79, 12.58, 2.26], [10.47, 3.37, 0.93], [13.37, 13.55, 9.58], [12.85, 10.08, 1.56], [5.8, 8.84, 7.11], [6.31, 8.98, 10.38], [1.28, 7.74, 3.04], [10.24, 4.79, 10.14], [3.74, 12.78, 12.3], [1.68, 7.37, 7.45], [6.99, 4.73, 9.17], [11.26, 1.24, 11.33], [4.47, 11.6, 9.14], [10.53, 3.61, 13.52], [7.75, 10.86, 4.08], [12.79, 8.87, 13.01], [1.34, 1.05, 9.85], [6.99, 4.14, 0.8], [10.77, 7.59, 8.42], [4.23, 9.1, 2.98], [4.67, 10.41, 14.38], [0.1, 14.44, 12.74], [8.97, 13.65, 2.23], [3.81, 6.33, 4.97]], "Te": [[4.38, 3.27, 10.31], [3.98, 1.4, 14.61], [11.98, 6.46, 1.21], [12.27, 11.41, 6.6], [9.58, 5.39, 4.03], [10.42, 14.49, 8.21], [14.05, 5.62, 5.84], [6.28, 0.61, 10.19], [8.52, 13.38, 10.55], [4.56, 7.13, 12.68], [7.45, 11.91, 12.8], [7.15, 6.75, 3.69], [0.1, 1.7, 4.49], [9.91, 10.77, 13.31], [2.81, 6.3, 10.73], [4.68, 3.43, 3.76], [10.54, 8.47, 4.57], [0.71, 5.29, 13.38], [1.51, 1.69, 1.26], [13.93, 4.45, 0.99], [2.27, 2.21, 11.8], [13.1, 9.26, 5.1], [1.15, 11.43, 4.31], [6.27, 3.73, 12.52], [13.03, 10.03, 9.63], [8.46, 2.97, 10.03], [1.33, 9.83, 12.76], [1.28, 8.73, 10.21], [13.54, 4.22, 11.44], [2.87, 13.62, 3.69], [9.27, 2.24, 7.26], [2.61, 3.55, 7.21], [1.07, 11.74, 7.06], [8.19, 6.07, 14.17], [7.5, 8.11, 1.35], [5.21, 1.04, 2.56], [7.26, 13.85, 5.6], [11.06, 13.68, 14.04], [10.32, 11.08, 9.75], [1.9, 12.66, 1.16], [0.07, 4.11, 8.01], [13.51, 12.5, 13.46], [9.14, 8.2, 12.13], [12.75, 3.62, 4.37], [6.93, 1.06, 13.01], [3.42, 6.34, 0.44], [8.65, 10.54, 7.65], [10.47, 9.45, 1.8], [8.04, 5.21, 6.98], [5.66, 0.97, 7.03], [2.03, 3.92, 2.83], [3.15, 14.25, 6.95], [8.56, 2.74, 3.89]]}}, "density": {"method": "The volume that VASP's r²SCAN+rVV10 gave after the learned potential's quench.", "known_error": "It was about 4% under the measured density in 32 chalcogenide glasses and films.", "g_per_cm3": 4.83}, "thermal_conductivity": {"method": "Calculated by the harmonic theory of Allen and Feldman, in r²SCAN+rVV10 without spin, by our plane-wave PAW DFT code. That relaxed the cell's atoms again at its volume, to 0.003 eV/Å, and found its force constants by perturbation theory, at 300 eV and Γ. They were interpolated to 4×4×4 wavevectors, with the long-ranged forces of the Born charges. A mode's diffusivity sums its couplings to the others by the heat flux, and we gave that sum's delta function a Gaussian's standard deviation of 0.34 meV, which is four spacings of the lower half of the modes. The modes have Bose–Einstein statistics, and the structure is frozen at every temperature. Anharmonicity, the long free paths of sound waves, any electrons' heat and a film's interfaces are left out.", "known_error": "It usually reads low, and it failed its check on changes. For about 35 chalcogenide glasses and films at room temperature, it gave a median of about 0.75 of the measured value, and 0.6 to 1.15 for eight in ten. Most bulk selenides read about 0.7, as did Ge₂Sb₂Te₅, the best-measured film, while one laboratory's films and two Te-rich glasses mostly read high. It followed the changes among bulk Ge–Ga–Se glasses, but among like tellurides it did worse than assuming none. Other temperatures are unchecked, and many such glasses soften or crystallise below 600 K.", "cautions": ["Some of these results are doubtful; see the notes after them."], "at_300_k_w_per_m_k": 0.143, "along_x_y_and_z_at_300_k_w_per_m_k": [0.142, 0.143, 0.144], "by_temperature_w_per_m_k": {"100 K": 0.133, "150 K": 0.139, "200 K": 0.141, "250 K": 0.142, "300 K": 0.143, "400 K": 0.144, "500 K": 0.144, "600 K": 0.144}, "notes_on_the_results": {"cautions": ["In this cell, some interpolated modes away from Γ are imaginary, and are left out."]}}, "dielectric_response": {"method": "Perturbation theory in r²SCAN+rVV10 by our DFT code, on one shifted k-point, with the ions' part from the harmonic modes at Γ. One soft mode can dominate that part in a cell.", "known_error": "These weren't checked against measurements, and defect levels in a quenched cell's gap can inflate them. In 99 chalcogenide cells the electronic constant was a median 6% above that of a method in VASP, and the static one 9%. In this cell, the program warned that the k-points may be too few for this response.", "electronic_dielectric_constant": 13.9, "static_dielectric_constant": 31.6, "mean_born_charges_e": {"As": 2.13, "S": -1.89, "Te": 0.16}}, "run_times": ["r²SCAN+rVV10 relaxation, perturbation theory with a field and Allen–Feldman sums in our DFT code (100 atoms): 981 s on 16 vCPUs (AMD EPYC)."]}